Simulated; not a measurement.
{"series": "Core levels after adsorption of SiH3(NSi2H6) on bare oxides", "what_changes": "the oxide", "about": "These values are gathered from the members' own records, and the series may have further members that aren't given here. A pair of members is compared in the methods that have both. The methods disagree on it if two put it in opposite orders, each by more than any stated margin, and it's otherwise too close to tell if one is within that margin. Signs are counted likewise. A percentage is null where the mean size is within the margin. Agreement between methods doesn't show that they're right.", "quantities": [{"quantity": "Si 2p3/2 binding energy from the clean face's vacuum level, in eV", "methods_and_checks": ["Plane-wave PAW DFT in VASP 6.6.1, as the difference of total energies with and without a core hole, corrected on a surface for the hole's periodic images. Each functional takes the same structure, which r²SCAN+rVV10 in our DFT code relaxed, mostly from a learned potential's proposal. Each element's binding energies are tied to one measured line, so the functionals' agreement on their size shows little, and it's their changes between members that test them. The runs have a frozen core, and on our test molecules r²SCAN's 2p shifts of Al, Si, P and S were on average 6 to 7% larger than all-electron PySCF's, by up to 0.6 eV, and some metals' were off by as large a share or more. A small shift whose initial- and final-state parts nearly cancel can be off by a larger one. A member with unlike atoms of an element gives the sort that its note names. Unless the quantity names an element, that atom can be of another element from one member to the next, as the one that binds comes first. Outside metals each face has its own zero, its vacuum level, so a change of binding energy between faces includes that of their potentials, and spectra wouldn't show it as it stands. Members can differ in their site and coverage, and their own records have the known errors."], "members": [{"member": "bare MgO(100)", "note": "2p3/2 of Si in SiH3(NSi2H6), bonded to 3 H and N, and to O of the surface; its sort is unchecked against measurements", "r²SCAN": 105.58, "HSE06": 105.58, "PBEsol": 105.46}, {"member": "bare α-Al₂O₃(0001)", "note": "2p3/2 of Si in SiH3(NSi2H6), bonded to 3 H and N, and to O of the surface; its sort is unchecked against measurements", "r²SCAN": 107.01, "HSE06": 107.06, "PBEsol": 106.87}, {"member": "bare anatase TiO₂(101)", "note": "2p3/2 of Si in SiH3(NSi2H6), bonded to 3 H and N; its sort is unchecked against measurements", "r²SCAN": 106.84, "HSE06": 106.92, "PBEsol": 106.72}, {"member": "bare monoclinic ZrO₂(-111)", "note": "2p3/2 of Si in SiH3(NSi2H6), bonded to 3 H and N, and to O of the surface; its sort is unchecked against measurements", "r²SCAN": 105.7, "HSE06": 105.77, "PBEsol": 105.61}, {"member": "bare monoclinic HfO₂(-111)", "note": "2p3/2 of Si in SiH3(NSi2H6), bonded to 3 H and N, and to O of the surface; its sort is unchecked against measurements", "r²SCAN": 106.11, "HSE06": 106.17, "PBEsol": 106.01}], "agreement": {"margin": 0.1, "all methods": {"on_each_member's_sign": {"agree": 5, "disagree": 0}, "on_each_pair's_order": {"agree": 10, "disagree": 0}}, "HSE06 against r²SCAN": {"on_each_member's_sign": {"agree": 5, "disagree": 0}, "on_each_pair's_order": {"agree": 10, "disagree": 0}, "mean_difference": 0.052, "mean_absolute_difference_as_percent_of_the_mean_size": 0.0, "mean_absolute_difference_in_changes_between_members_as_percent_of_their_mean_size": 4.5}, "PBEsol against r²SCAN": {"on_each_member's_sign": {"agree": 5, "disagree": 0}, "on_each_pair's_order": {"agree": 10, "disagree": 0}, "mean_difference": -0.114, "mean_absolute_difference_as_percent_of_the_mean_size": 0.1, "mean_absolute_difference_in_changes_between_members_as_percent_of_their_mean_size": 3.0}}}, {"quantity": "shift from free SiH3(NSi2H6)'s Si bonded to 3 H and N, in eV", "methods_and_checks": ["Plane-wave PAW DFT in VASP 6.6.1, as the difference of total energies with and without a core hole, corrected on a surface for the hole's periodic images. Each functional takes the same structure, which r²SCAN+rVV10 in our DFT code relaxed, mostly from a learned potential's proposal. Each element's binding energies are tied to one measured line, so the functionals' agreement on their size shows little, and it's their changes between members that test them. The runs have a frozen core, and on our test molecules r²SCAN's 2p shifts of Al, Si, P and S were on average 6 to 7% larger than all-electron PySCF's, by up to 0.6 eV, and some metals' were off by as large a share or more. A small shift whose initial- and final-state parts nearly cancel can be off by a larger one. A member with unlike atoms of an element gives the sort that its note names. Unless the quantity names an element, that atom can be of another element from one member to the next, as the one that binds comes first. Outside metals each face has its own zero, its vacuum level, so a change of binding energy between faces includes that of their potentials, and spectra wouldn't show it as it stands. Members can differ in their site and coverage, and their own records have the known errors."], "members": [{"member": "bare MgO(100)", "note": "2p3/2 of Si in SiH3(NSi2H6), bonded to 3 H and N, and to O of the surface; counted from free SiH3(NSi2H6)'s Si bonded to 3 H and N; its sort is unchecked against measurements", "r²SCAN": -1.58, "HSE06": -1.57, "PBEsol": -1.64}, {"member": "bare α-Al₂O₃(0001)", "note": "2p3/2 of Si in SiH3(NSi2H6), bonded to 3 H and N, and to O of the surface; counted from free SiH3(NSi2H6)'s Si bonded to 3 H and N; its sort is unchecked against measurements", "HSE06": -0.09, "PBEsol": -0.24}, {"member": "bare anatase TiO₂(101)", "note": "2p3/2 of Si in SiH3(NSi2H6), bonded to 3 H and N; counted from free SiH3(NSi2H6)'s Si bonded to 3 H and N; its sort is unchecked against measurements", "r²SCAN": -0.32, "HSE06": -0.24, "PBEsol": -0.39}, {"member": "bare monoclinic ZrO₂(-111)", "note": "2p3/2 of Si in SiH3(NSi2H6), bonded to 3 H and N, and to O of the surface; counted from free SiH3(NSi2H6)'s Si bonded to 3 H and N; its sort is unchecked against measurements", "r²SCAN": -1.46, "HSE06": -1.39, "PBEsol": -1.5}, {"member": "bare monoclinic HfO₂(-111)", "note": "2p3/2 of Si in SiH3(NSi2H6), bonded to 3 H and N, and to O of the surface; counted from free SiH3(NSi2H6)'s Si bonded to 3 H and N; its sort is unchecked against measurements", "r²SCAN": -1.05, "HSE06": -0.98, "PBEsol": -1.1}]}, {"quantity": "N 1s binding energy from the clean face's vacuum level, in eV", "methods_and_checks": ["Plane-wave PAW DFT in VASP 6.6.1, as the difference of total energies with and without a core hole, corrected on a surface for the hole's periodic images. Each functional takes the same structure, which r²SCAN+rVV10 in our DFT code relaxed, mostly from a learned potential's proposal. Each element's binding energies are tied to one measured line, so the functionals' agreement on their size shows little, and it's their changes between members that test them. The runs have a frozen core, and on our test molecules r²SCAN's 2p shifts of Al, Si, P and S were on average 6 to 7% larger than all-electron PySCF's, by up to 0.6 eV, and some metals' were off by as large a share or more. A small shift whose initial- and final-state parts nearly cancel can be off by a larger one. A member with unlike atoms of an element gives the sort that its note names. Unless the quantity names an element, that atom can be of another element from one member to the next, as the one that binds comes first. Outside metals each face has its own zero, its vacuum level, so a change of binding energy between faces includes that of their potentials, and spectra wouldn't show it as it stands. Members can differ in their site and coverage, and their own records have the known errors."], "members": [{"member": "bare MgO(100)", "note": "1s of N in SiH3(NSi2H6), bonded to 3 Si, and to Mg of the surface; its sort is unchecked against measurements", "r²SCAN": 402.33, "HSE06": 402.32, "PBEsol": 402.46}, {"member": "bare α-Al₂O₃(0001)", "note": "1s of N in SiH3(NSi2H6), bonded to 3 Si, and to Al of the surface; its sort is unchecked against measurements", "r²SCAN": 403.13, "HSE06": 403.17, "PBEsol": 403.25}, {"member": "bare anatase TiO₂(101)", "note": "1s of N in SiH3(NSi2H6), bonded to 3 Si; its sort is unchecked against measurements", "r²SCAN": 403.55, "HSE06": 403.62, "PBEsol": 403.62}, {"member": "bare monoclinic ZrO₂(-111)", "note": "1s of N in SiH3(NSi2H6), bonded to 3 Si, and to Zr of the surface; its sort is unchecked against measurements", "r²SCAN": 402.39, "HSE06": 402.46, "PBEsol": 402.56}, {"member": "bare monoclinic HfO₂(-111)", "note": "1s of N in SiH3(NSi2H6), bonded to 3 Si, and to Hf of the surface; its sort is unchecked against measurements", "r²SCAN": 403.23, "HSE06": 403.3, "PBEsol": 403.35}], "agreement": {"margin": 0.1, "all methods": {"on_each_member's_sign": {"agree": 5, "disagree": 0}, "on_each_pair's_order": {"agree": 8, "disagree": 0, "too_close_to_tell": 2}}, "HSE06 against r²SCAN": {"on_each_member's_sign": {"agree": 5, "disagree": 0}, "on_each_pair's_order": {"agree": 8, "disagree": 0, "too_close_to_tell": 2}, "mean_difference": 0.048, "mean_absolute_difference_as_percent_of_the_mean_size": 0.0, "mean_absolute_difference_in_changes_between_members_as_percent_of_their_mean_size": 5.8}, "PBEsol against r²SCAN": {"on_each_member's_sign": {"agree": 5, "disagree": 0}, "on_each_pair's_order": {"agree": 8, "disagree": 0, "too_close_to_tell": 2}, "mean_difference": 0.122, "mean_absolute_difference_as_percent_of_the_mean_size": 0.0, "mean_absolute_difference_in_changes_between_members_as_percent_of_their_mean_size": 6.4}}}, {"quantity": "shift from free SiH3(NSi2H6)'s N bonded to 3 Si, in eV", "methods_and_checks": ["Plane-wave PAW DFT in VASP 6.6.1, as the difference of total energies with and without a core hole, corrected on a surface for the hole's periodic images. Each functional takes the same structure, which r²SCAN+rVV10 in our DFT code relaxed, mostly from a learned potential's proposal. Each element's binding energies are tied to one measured line, so the functionals' agreement on their size shows little, and it's their changes between members that test them. The runs have a frozen core, and on our test molecules r²SCAN's 2p shifts of Al, Si, P and S were on average 6 to 7% larger than all-electron PySCF's, by up to 0.6 eV, and some metals' were off by as large a share or more. A small shift whose initial- and final-state parts nearly cancel can be off by a larger one. A member with unlike atoms of an element gives the sort that its note names. Unless the quantity names an element, that atom can be of another element from one member to the next, as the one that binds comes first. Outside metals each face has its own zero, its vacuum level, so a change of binding energy between faces includes that of their potentials, and spectra wouldn't show it as it stands. Members can differ in their site and coverage, and their own records have the known errors."], "members": [{"member": "bare MgO(100)", "note": "1s of N in SiH3(NSi2H6), bonded to 3 Si, and to Mg of the surface; counted from free SiH3(NSi2H6)'s N bonded to 3 Si; its sort is unchecked against measurements", "r²SCAN": -1.54, "HSE06": -1.55, "PBEsol": -1.55}, {"member": "bare α-Al₂O₃(0001)", "note": "1s of N in SiH3(NSi2H6), bonded to 3 Si, and to Al of the surface; counted from free SiH3(NSi2H6)'s N bonded to 3 Si; its sort is unchecked against measurements", "r²SCAN": -0.74, "HSE06": -0.7, "PBEsol": -0.76}, {"member": "bare anatase TiO₂(101)", "note": "1s of N in SiH3(NSi2H6), bonded to 3 Si; counted from free SiH3(NSi2H6)'s N bonded to 3 Si; its sort is unchecked against measurements", "r²SCAN": -0.32, "HSE06": -0.26, "PBEsol": -0.39}, {"member": "bare monoclinic ZrO₂(-111)", "note": "1s of N in SiH3(NSi2H6), bonded to 3 Si, and to Zr of the surface; counted from free SiH3(NSi2H6)'s N bonded to 3 Si; its sort is unchecked against measurements", "r²SCAN": -1.48, "HSE06": -1.41, "PBEsol": -1.45}, {"member": "bare monoclinic HfO₂(-111)", "note": "1s of N in SiH3(NSi2H6), bonded to 3 Si, and to Hf of the surface; counted from free SiH3(NSi2H6)'s N bonded to 3 Si; its sort is unchecked against measurements", "r²SCAN": -0.64, "HSE06": -0.57, "PBEsol": -0.66}], "agreement": {"margin": 0.1, "all methods": {"on_each_member's_sign": {"agree": 5, "disagree": 0}, "on_each_pair's_order": {"agree": 8, "disagree": 0, "too_close_to_tell": 2}}, "HSE06 against r²SCAN": {"on_each_member's_sign": {"agree": 5, "disagree": 0}, "on_each_pair's_order": {"agree": 8, "disagree": 0, "too_close_to_tell": 2}, "mean_difference": 0.046, "mean_absolute_difference_as_percent_of_the_mean_size": 5.3, "mean_absolute_difference_in_changes_between_members_as_percent_of_their_mean_size": 5.8}, "PBEsol against r²SCAN": {"on_each_member's_sign": {"agree": 5, "disagree": 0}, "on_each_pair's_order": {"agree": 8, "disagree": 0, "too_close_to_tell": 2}, "mean_difference": -0.018, "mean_absolute_difference_as_percent_of_the_mean_size": 3.2, "mean_absolute_difference_in_changes_between_members_as_percent_of_their_mean_size": 6.4}}}, {"quantity": "shift from the substrate's own line, of a surface atom that the species has changed, in eV", "methods_and_checks": ["Plane-wave PAW DFT in VASP 6.6.1, as the difference of total energies with and without a core hole, corrected on a surface for the hole's periodic images. Each functional takes the same structure, which r²SCAN+rVV10 in our DFT code relaxed, mostly from a learned potential's proposal. Each element's binding energies are tied to one measured line, so the functionals' agreement on their size shows little, and it's their changes between members that test them. The runs have a frozen core, and on our test molecules r²SCAN's 2p shifts of Al, Si, P and S were on average 6 to 7% larger than all-electron PySCF's, by up to 0.6 eV, and some metals' were off by as large a share or more. A small shift whose initial- and final-state parts nearly cancel can be off by a larger one. A member with unlike atoms of an element gives the sort that its note names. Unless the quantity names an element, that atom can be of another element from one member to the next, as the one that binds comes first. Outside metals each face has its own zero, its vacuum level, so a change of binding energy between faces includes that of their potentials, and spectra wouldn't show it as it stands. Members can differ in their site and coverage, and their own records have the known errors."], "members": [{"member": "bare MgO(100)", "note": "2p3/2 of surface Mg bonded to 5 O, and to N of the species; its sort is unchecked against measurements", "r²SCAN": 0.62, "HSE06": 0.63, "PBEsol": 0.59}, {"member": "bare α-Al₂O₃(0001)", "note": "1s of surface O bonded to 2 Al, and to Si of the species; its sort is unchecked against measurements", "r²SCAN": 1.75, "HSE06": 1.76, "PBEsol": 1.67}, {"member": "bare anatase TiO₂(101)", "note": "2p3/2 of surface Ti bonded to 5 O and H; its own record has a doubt; its sort is unchecked against measurements. Its energy was slow to settle, probably as electrons drifted into a level that the hole pulls down, so every functional's value may include some or all of that transfer.", "HSE06": -0.21, "PBEsol": -0.16}, {"member": "bare monoclinic ZrO₂(-111)", "note": "3d5/2 of surface Zr bonded to 6 O, and to N of the species; its sort is unchecked against measurements", "r²SCAN": -0.07, "HSE06": -0.07, "PBEsol": -0.09}, {"member": "bare monoclinic HfO₂(-111)", "note": "4f7/2 of surface Hf bonded to 6 O, and to N of the species; its sort is unchecked against measurements", "r²SCAN": 0.01, "HSE06": 0.02, "PBEsol": 0.0}]}]}